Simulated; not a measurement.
{"series": "Core levels after adsorption of Ru(dmbd)(CO)3 on the metals, nitrides and oxides that meet in selective deposition", "what_changes": "the surface", "about": "These values are gathered from the members' own records, and the series may have further members that aren't given here. A pair of members is compared in the methods that have both. The methods disagree on it if two put it in opposite orders, each by more than any stated margin, and it's otherwise too close to tell if one is within that margin. Signs are counted likewise. A percentage is null where the mean size is within the margin. Agreement between methods doesn't show that they're right.", "quantities": [{"quantity": "Ru 3d5/2 binding energy from the Fermi level, in eV", "methods_and_checks": ["Plane-wave PAW DFT in VASP 6.6.1, as the difference of total energies with and without a core hole, corrected on a surface for the hole's periodic images. Each functional takes the same structure, which r²SCAN+rVV10 in our DFT code relaxed, mostly from a learned potential's proposal. Each element's binding energies are tied to one measured line, so the functionals' agreement on their size shows little, and it's their changes between members that test them. The runs have a frozen core, and on our test molecules r²SCAN's 2p shifts of Al, Si, P and S were on average 6 to 7% larger than all-electron PySCF's, by up to 0.6 eV, and some metals' were off by as large a share or more. A small shift whose initial- and final-state parts nearly cancel can be off by a larger one. A member with unlike atoms of an element gives the sort that its note names. Unless the quantity names an element, that atom can be of another element from one member to the next, as the one that binds comes first. Outside metals each face has its own zero, its vacuum level, so a change of binding energy between faces includes that of their potentials, and spectra wouldn't show it as it stands. Members can differ in their site and coverage, and their own records have the known errors."], "members": [{"member": "bare Ru(0001)", "note": "3d5/2 of Ru in Ru(dmbd)(CO)3, bonded to 7 C, and to 3 Ru of the surface; its sort is unchecked against measurements", "r²SCAN": 280.61, "RPBE": 280.59, "PBEsol": 280.51}, {"member": "Ru(0001), with a quarter layer of O in hcp hollows (2×2)", "note": "3d5/2 of Ru in Ru(dmbd)(CO)3, bonded to 7 C, and to 3 Ru of the surface; its sort is unchecked against measurements", "r²SCAN": 280.73, "RPBE": 280.7, "PBEsol": 280.62}, {"member": "bare Mo(110)", "note": "3d5/2 of Ru in Ru(dmbd)(CO)3, bonded to 7 C, and to Mo of the surface; its sort is unchecked against measurements", "r²SCAN": 280.68, "RPBE": 280.65, "PBEsol": 280.58}, {"member": "Mo(110), with half a layer of O in threefold hollows (2×1)", "note": "3d5/2 of Ru in Ru(dmbd)(CO)3, bonded to 7 C, and to Mo of the surface; its sort is unchecked against measurements", "r²SCAN": 280.61, "RPBE": 280.59, "PBEsol": 280.52}, {"member": "bare W(110)", "note": "3d5/2 of Ru in Ru(dmbd)(CO)3, bonded to 7 C, and to W of the surface; its sort is unchecked against measurements", "r²SCAN": 280.78, "RPBE": 280.72, "PBEsol": 280.65}, {"member": "bare TiN(100)", "note": "3d5/2 of Ru in Ru(dmbd)(CO)3, bonded to 7 C; its sort is unchecked against measurements", "r²SCAN": 281.42, "RPBE": 281.29, "PBEsol": 281.17}], "agreement": {"margin": 0.1, "all methods": {"on_each_member's_sign": {"agree": 6, "disagree": 0}, "on_each_pair's_order": {"agree": 8, "disagree": 0, "too_close_to_tell": 7}}, "RPBE against r²SCAN": {"on_each_member's_sign": {"agree": 6, "disagree": 0}, "on_each_pair's_order": {"agree": 9, "disagree": 0, "too_close_to_tell": 6}, "mean_difference": -0.0483, "mean_absolute_difference_as_percent_of_the_mean_size": 0.0, "mean_absolute_difference_in_changes_between_members_as_percent_of_their_mean_size": 14.5}, "PBEsol against r²SCAN": {"on_each_member's_sign": {"agree": 6, "disagree": 0}, "on_each_pair's_order": {"agree": 8, "disagree": 0, "too_close_to_tell": 7}, "mean_difference": -0.13, "mean_absolute_difference_as_percent_of_the_mean_size": 0.0, "mean_absolute_difference_in_changes_between_members_as_percent_of_their_mean_size": 19.5}}}, {"quantity": "shift from free Ru(dmbd)(CO)3's Ru bonded to 7 C, in eV", "methods_and_checks": ["Plane-wave PAW DFT in VASP 6.6.1, as the difference of total energies with and without a core hole, corrected on a surface for the hole's periodic images. Each functional takes the same structure, which r²SCAN+rVV10 in our DFT code relaxed, mostly from a learned potential's proposal. Each element's binding energies are tied to one measured line, so the functionals' agreement on their size shows little, and it's their changes between members that test them. The runs have a frozen core, and on our test molecules r²SCAN's 2p shifts of Al, Si, P and S were on average 6 to 7% larger than all-electron PySCF's, by up to 0.6 eV, and some metals' were off by as large a share or more. A small shift whose initial- and final-state parts nearly cancel can be off by a larger one. A member with unlike atoms of an element gives the sort that its note names. Unless the quantity names an element, that atom can be of another element from one member to the next, as the one that binds comes first. Outside metals each face has its own zero, its vacuum level, so a change of binding energy between faces includes that of their potentials, and spectra wouldn't show it as it stands. Members can differ in their site and coverage, and their own records have the known errors."], "members": [{"member": "bare Ru(0001)", "note": "3d5/2 of Ru in Ru(dmbd)(CO)3, bonded to 7 C, and to 3 Ru of the surface; counted from free Ru(dmbd)(CO)3's Ru bonded to 7 C; its sort is unchecked against measurements", "r²SCAN": -1.75, "RPBE": -1.75, "PBEsol": -1.54}, {"member": "Ru(0001), with a quarter layer of O in hcp hollows (2×2)", "note": "3d5/2 of Ru in Ru(dmbd)(CO)3, bonded to 7 C, and to 3 Ru of the surface; counted from free Ru(dmbd)(CO)3's Ru bonded to 7 C; its sort is unchecked against measurements", "r²SCAN": -1.47, "RPBE": -1.49, "PBEsol": -1.29}, {"member": "bare Mo(110)", "note": "3d5/2 of Ru in Ru(dmbd)(CO)3, bonded to 7 C, and to Mo of the surface; counted from free Ru(dmbd)(CO)3's Ru bonded to 7 C; its sort is unchecked against measurements", "r²SCAN": -2.09, "RPBE": -2.11, "PBEsol": -1.9}, {"member": "Mo(110), with half a layer of O in threefold hollows (2×1)", "note": "3d5/2 of Ru in Ru(dmbd)(CO)3, bonded to 7 C, and to Mo of the surface; counted from free Ru(dmbd)(CO)3's Ru bonded to 7 C; its sort is unchecked against measurements", "r²SCAN": -1.7, "RPBE": -1.72, "PBEsol": -1.55}, {"member": "bare W(110)", "note": "3d5/2 of Ru in Ru(dmbd)(CO)3, bonded to 7 C, and to W of the surface; counted from free Ru(dmbd)(CO)3's Ru bonded to 7 C; its sort is unchecked against measurements", "r²SCAN": -1.71, "RPBE": -1.8, "PBEsol": -1.65}, {"member": "bare TiN(100)", "note": "3d5/2 of Ru in Ru(dmbd)(CO)3, bonded to 7 C; counted from free Ru(dmbd)(CO)3's Ru bonded to 7 C; its sort is unchecked against measurements", "r²SCAN": -3.28, "RPBE": -3.3, "PBEsol": -3.14}, {"member": "hydroxylated α-Al₂O₃(0001), with 15.3 bridging OH per nm²", "note": "3d5/2 of Ru in Ru(dmbd)(CO)3 (which has no bond to the surface), bonded to 7 C; counted from free Ru(dmbd)(CO)3's Ru bonded to 7 C; its sort is unchecked against measurements", "r²SCAN": -1.28, "HSE06": -1.24, "PBEsol": -1.3}, {"member": "hydroxylated monoclinic HfO₂(-111), with 2.3 terminal OH and 2.3 bridging OH per nm²", "note": "3d5/2 of Ru in Ru(dmbd)(CO)3, bonded to 7 C; counted from free Ru(dmbd)(CO)3's Ru bonded to 7 C; its sort is unchecked against measurements", "r²SCAN": 0.08, "HSE06": 0.07, "PBEsol": 0.0}], "agreement": {"margin": 0.1, "all methods": {"on_each_member's_sign": {"agree": 7, "disagree": 0, "too_close_to_tell": 1}, "on_each_pair's_order": {"agree": 24, "disagree": 0, "too_close_to_tell": 4}}, "PBEsol against r²SCAN": {"on_each_member's_sign": {"agree": 7, "disagree": 0, "too_close_to_tell": 1}, "on_each_pair's_order": {"agree": 24, "disagree": 0, "too_close_to_tell": 4}, "mean_difference": 0.104, "mean_absolute_difference_as_percent_of_the_mean_size": 7.7, "mean_absolute_difference_in_changes_between_members_as_percent_of_their_mean_size": 12.1}, "RPBE against r²SCAN": {"on_each_member's_sign": {"agree": 6, "disagree": 0}, "on_each_pair's_order": {"agree": 12, "disagree": 0, "too_close_to_tell": 3}, "mean_difference": -0.0283, "mean_absolute_difference_as_percent_of_the_mean_size": 1.4, "mean_absolute_difference_in_changes_between_members_as_percent_of_their_mean_size": 4.4}, "HSE06 against r²SCAN": {"on_each_member's_sign": {"agree": 1, "disagree": 0, "too_close_to_tell": 1}, "on_each_pair's_order": {"agree": 1, "disagree": 0}, "mean_difference": 0.015, "mean_absolute_difference_as_percent_of_the_mean_size": 3.7, "mean_absolute_difference_in_changes_between_members_as_percent_of_their_mean_size": 3.7}}}, {"quantity": "O 1s binding energy from the Fermi level, in eV", "methods_and_checks": ["Plane-wave PAW DFT in VASP 6.6.1, as the difference of total energies with and without a core hole, corrected on a surface for the hole's periodic images. Each functional takes the same structure, which r²SCAN+rVV10 in our DFT code relaxed, mostly from a learned potential's proposal. Each element's binding energies are tied to one measured line, so the functionals' agreement on their size shows little, and it's their changes between members that test them. The runs have a frozen core, and on our test molecules r²SCAN's 2p shifts of Al, Si, P and S were on average 6 to 7% larger than all-electron PySCF's, by up to 0.6 eV, and some metals' were off by as large a share or more. A small shift whose initial- and final-state parts nearly cancel can be off by a larger one. A member with unlike atoms of an element gives the sort that its note names. Unless the quantity names an element, that atom can be of another element from one member to the next, as the one that binds comes first. Outside metals each face has its own zero, its vacuum level, so a change of binding energy between faces includes that of their potentials, and spectra wouldn't show it as it stands. Members can differ in their site and coverage, and their own records have the known errors."], "members": [{"member": "bare Ru(0001)", "note": "1s of O in Ru(dmbd)(CO)3, bonded to C, and to Ru of the surface; its sort is unchecked against measurements", "r²SCAN": 530.9, "RPBE": 530.9, "PBEsol": 531.06}, {"member": "Ru(0001), with a quarter layer of O in hcp hollows (2×2)", "note": "1s of O in Ru(dmbd)(CO)3, bonded to C, and to Ru of the surface; its sort is unchecked against measurements", "r²SCAN": 531.11, "RPBE": 531.11, "PBEsol": 531.27}, {"member": "bare Mo(110)", "note": "1s of O in Ru(dmbd)(CO)3, bonded to C, and to 2 Mo of the surface; its sort is unchecked against measurements", "r²SCAN": 531.32, "RPBE": 531.36, "PBEsol": 531.54}, {"member": "Mo(110), with half a layer of O in threefold hollows (2×1)", "note": "1s of O in Ru(dmbd)(CO)3, bonded to C, and to 2 Mo of the surface; its sort is unchecked against measurements", "r²SCAN": 531.36, "RPBE": 531.39, "PBEsol": 531.58}, {"member": "bare W(110)", "note": "1s of O in Ru(dmbd)(CO)3, bonded to C, and to 2 W of the surface; its sort is unchecked against measurements", "r²SCAN": 531.38, "RPBE": 531.43, "PBEsol": 531.61}, {"member": "bare TiN(100)", "note": "1s of O in Ru(dmbd)(CO)3, bonded to C, and to Ti of the surface; the mean of 2 at 532.38 and 1 at 533.43 in r²SCAN; its sort is unchecked against measurements", "r²SCAN": 532.73, "RPBE": 532.58, "PBEsol": 532.7}], "agreement": {"margin": 0.1, "all methods": {"on_each_member's_sign": {"agree": 6, "disagree": 0}, "on_each_pair's_order": {"agree": 12, "disagree": 0, "too_close_to_tell": 3}}, "RPBE against r²SCAN": {"on_each_member's_sign": {"agree": 6, "disagree": 0}, "on_each_pair's_order": {"agree": 12, "disagree": 0, "too_close_to_tell": 3}, "mean_difference": -0.005, "mean_absolute_difference_as_percent_of_the_mean_size": 0.0, "mean_absolute_difference_in_changes_between_members_as_percent_of_their_mean_size": 11.5}, "PBEsol against r²SCAN": {"on_each_member's_sign": {"agree": 6, "disagree": 0}, "on_each_pair's_order": {"agree": 12, "disagree": 0, "too_close_to_tell": 3}, "mean_difference": 0.16, "mean_absolute_difference_as_percent_of_the_mean_size": 0.0, "mean_absolute_difference_in_changes_between_members_as_percent_of_their_mean_size": 15.4}}}, {"quantity": "shift from free Ru(dmbd)(CO)3's O bonded to C, in eV", "methods_and_checks": ["Plane-wave PAW DFT in VASP 6.6.1, as the difference of total energies with and without a core hole, corrected on a surface for the hole's periodic images. Each functional takes the same structure, which r²SCAN+rVV10 in our DFT code relaxed, mostly from a learned potential's proposal. Each element's binding energies are tied to one measured line, so the functionals' agreement on their size shows little, and it's their changes between members that test them. The runs have a frozen core, and on our test molecules r²SCAN's 2p shifts of Al, Si, P and S were on average 6 to 7% larger than all-electron PySCF's, by up to 0.6 eV, and some metals' were off by as large a share or more. A small shift whose initial- and final-state parts nearly cancel can be off by a larger one. A member with unlike atoms of an element gives the sort that its note names. Unless the quantity names an element, that atom can be of another element from one member to the next, as the one that binds comes first. Outside metals each face has its own zero, its vacuum level, so a change of binding energy between faces includes that of their potentials, and spectra wouldn't show it as it stands. Members can differ in their site and coverage, and their own records have the known errors."], "members": [{"member": "bare Ru(0001)", "note": "1s of O in Ru(dmbd)(CO)3, bonded to C, and to Ru of the surface; counted from free Ru(dmbd)(CO)3's O bonded to C; its sort is unchecked against measurements", "r²SCAN": -3.22, "RPBE": -3.21, "PBEsol": -2.95}, {"member": "Ru(0001), with a quarter layer of O in hcp hollows (2×2)", "note": "1s of O in Ru(dmbd)(CO)3, bonded to C, and to Ru of the surface; counted from free Ru(dmbd)(CO)3's O bonded to C; its sort is unchecked against measurements", "r²SCAN": -2.84, "RPBE": -2.85, "PBEsol": -2.6}, {"member": "bare Mo(110)", "note": "1s of O in Ru(dmbd)(CO)3, bonded to C, and to 2 Mo of the surface; counted from free Ru(dmbd)(CO)3's O bonded to C; its sort is unchecked against measurements", "r²SCAN": -3.21, "RPBE": -3.17, "PBEsol": -2.89}, {"member": "Mo(110), with half a layer of O in threefold hollows (2×1)", "note": "1s of O in Ru(dmbd)(CO)3, bonded to C, and to 2 Mo of the surface; counted from free Ru(dmbd)(CO)3's O bonded to C; its sort is unchecked against measurements", "r²SCAN": -2.71, "RPBE": -2.69, "PBEsol": -2.45}, {"member": "bare W(110)", "note": "1s of O in Ru(dmbd)(CO)3, bonded to C, and to 2 W of the surface; counted from free Ru(dmbd)(CO)3's O bonded to C; its sort is unchecked against measurements", "r²SCAN": -2.87, "RPBE": -2.86, "PBEsol": -2.65}, {"member": "bare TiN(100)", "note": "1s of O in Ru(dmbd)(CO)3, bonded to C, and to Ti of the surface; the mean of 2 at -4.09 and 1 at -3.01 in r²SCAN; counted from free Ru(dmbd)(CO)3's O bonded to C; its sort is unchecked against measurements", "r²SCAN": -3.73, "RPBE": -3.77, "PBEsol": -3.58}, {"member": "hydroxylated α-Al₂O₃(0001), with 15.3 bridging OH per nm²", "note": "1s of O in Ru(dmbd)(CO)3 (which has no bond to the surface), bonded to C; counted from free Ru(dmbd)(CO)3's O bonded to C; its sort is unchecked against measurements", "r²SCAN": -1.2, "HSE06": -1.16, "PBEsol": -1.22}, {"member": "hydroxylated monoclinic HfO₂(-111), with 2.3 terminal OH and 2.3 bridging OH per nm²", "note": "1s of O in Ru(dmbd)(CO)3, bonded to C, and to Hf of the surface; counted from free Ru(dmbd)(CO)3's O bonded to C; its sort is unchecked against measurements", "HSE06": -0.01, "PBEsol": -0.06}]}, {"quantity": "C 1s binding energy from the Fermi level, in eV", "methods_and_checks": ["Plane-wave PAW DFT in VASP 6.6.1, as the difference of total energies with and without a core hole, corrected on a surface for the hole's periodic images. Each functional takes the same structure, which r²SCAN+rVV10 in our DFT code relaxed, mostly from a learned potential's proposal. Each element's binding energies are tied to one measured line, so the functionals' agreement on their size shows little, and it's their changes between members that test them. The runs have a frozen core, and on our test molecules r²SCAN's 2p shifts of Al, Si, P and S were on average 6 to 7% larger than all-electron PySCF's, by up to 0.6 eV, and some metals' were off by as large a share or more. A small shift whose initial- and final-state parts nearly cancel can be off by a larger one. A member with unlike atoms of an element gives the sort that its note names. Unless the quantity names an element, that atom can be of another element from one member to the next, as the one that binds comes first. Outside metals each face has its own zero, its vacuum level, so a change of binding energy between faces includes that of their potentials, and spectra wouldn't show it as it stands. Members can differ in their site and coverage, and their own records have the known errors."], "members": [{"member": "bare Ru(0001)", "note": "1s of C in Ru(dmbd)(CO)3, bonded to O and Ru, and to 3 Ru of the surface; its sort is unchecked against measurements", "r²SCAN": 285.35, "RPBE": 285.35, "PBEsol": 285.55}, {"member": "Ru(0001), with a quarter layer of O in hcp hollows (2×2)", "note": "1s of C in Ru(dmbd)(CO)3, bonded to O and Ru, and to 3 Ru of the surface; its sort is unchecked against measurements", "r²SCAN": 285.45, "RPBE": 285.45, "PBEsol": 285.65}, {"member": "bare Mo(110)", "note": "1s of C in Ru(dmbd)(CO)3, bonded to O and Ru, and to 3 Mo of the surface; its sort is unchecked against measurements", "r²SCAN": 284.7, "RPBE": 284.77, "PBEsol": 284.98}, {"member": "Mo(110), with half a layer of O in threefold hollows (2×1)", "note": "1s of C in Ru(dmbd)(CO)3, bonded to O and Ru, and to 3 Mo of the surface; its sort is unchecked against measurements", "r²SCAN": 284.41, "RPBE": 284.48, "PBEsol": 284.7}, {"member": "bare W(110)", "note": "1s of C in Ru(dmbd)(CO)3, bonded to O and Ru, and to 3 W of the surface; its sort is unchecked against measurements", "r²SCAN": 284.73, "RPBE": 284.79, "PBEsol": 285.01}, {"member": "bare TiN(100)", "note": "1s of C in Ru(dmbd)(CO)3, bonded to O and Ru, and to Ti of the surface; its sort is unchecked against measurements", "r²SCAN": 285.5, "RPBE": 285.39, "PBEsol": 285.61}], "agreement": {"margin": 0.1, "all methods": {"on_each_member's_sign": {"agree": 6, "disagree": 0}, "on_each_pair's_order": {"agree": 11, "disagree": 0, "too_close_to_tell": 4}}, "RPBE against r²SCAN": {"on_each_member's_sign": {"agree": 6, "disagree": 0}, "on_each_pair's_order": {"agree": 11, "disagree": 0, "too_close_to_tell": 4}, "mean_difference": 0.015, "mean_absolute_difference_as_percent_of_the_mean_size": 0.0, "mean_absolute_difference_in_changes_between_members_as_percent_of_their_mean_size": 14.1}, "PBEsol against r²SCAN": {"on_each_member's_sign": {"agree": 6, "disagree": 0}, "on_each_pair's_order": {"agree": 11, "disagree": 0, "too_close_to_tell": 4}, "mean_difference": 0.227, "mean_absolute_difference_as_percent_of_the_mean_size": 0.1, "mean_absolute_difference_in_changes_between_members_as_percent_of_their_mean_size": 14.7}}}, {"quantity": "shift from free Ru(dmbd)(CO)3's C bonded to O and Ru, in eV", "methods_and_checks": ["Plane-wave PAW DFT in VASP 6.6.1, as the difference of total energies with and without a core hole, corrected on a surface for the hole's periodic images. Each functional takes the same structure, which r²SCAN+rVV10 in our DFT code relaxed, mostly from a learned potential's proposal. Each element's binding energies are tied to one measured line, so the functionals' agreement on their size shows little, and it's their changes between members that test them. The runs have a frozen core, and on our test molecules r²SCAN's 2p shifts of Al, Si, P and S were on average 6 to 7% larger than all-electron PySCF's, by up to 0.6 eV, and some metals' were off by as large a share or more. A small shift whose initial- and final-state parts nearly cancel can be off by a larger one. A member with unlike atoms of an element gives the sort that its note names. Unless the quantity names an element, that atom can be of another element from one member to the next, as the one that binds comes first. Outside metals each face has its own zero, its vacuum level, so a change of binding energy between faces includes that of their potentials, and spectra wouldn't show it as it stands. Members can differ in their site and coverage, and their own records have the known errors."], "members": [{"member": "bare Ru(0001)", "note": "1s of C in Ru(dmbd)(CO)3, bonded to O and Ru, and to 3 Ru of the surface; counted from free Ru(dmbd)(CO)3's C bonded to O and Ru; its sort is unchecked against measurements", "r²SCAN": -2.61, "RPBE": -2.48, "PBEsol": -2.27}, {"member": "Ru(0001), with a quarter layer of O in hcp hollows (2×2)", "note": "1s of C in Ru(dmbd)(CO)3, bonded to O and Ru, and to 3 Ru of the surface; counted from free Ru(dmbd)(CO)3's C bonded to O and Ru; its sort is unchecked against measurements", "r²SCAN": -2.35, "RPBE": -2.23, "PBEsol": -2.04}, {"member": "bare Mo(110)", "note": "1s of C in Ru(dmbd)(CO)3, bonded to O and Ru, and to 3 Mo of the surface; counted from free Ru(dmbd)(CO)3's C bonded to O and Ru; its sort is unchecked against measurements", "r²SCAN": -3.68, "RPBE": -3.48, "PBEsol": -3.28}, {"member": "Mo(110), with half a layer of O in threefold hollows (2×1)", "note": "1s of C in Ru(dmbd)(CO)3, bonded to O and Ru, and to 3 Mo of the surface; counted from free Ru(dmbd)(CO)3's C bonded to O and Ru; its sort is unchecked against measurements", "r²SCAN": -3.5, "RPBE": -3.31, "PBEsol": -3.14}, {"member": "bare W(110)", "note": "1s of C in Ru(dmbd)(CO)3, bonded to O and Ru, and to 3 W of the surface; counted from free Ru(dmbd)(CO)3's C bonded to O and Ru; its sort is unchecked against measurements", "r²SCAN": -3.36, "RPBE": -3.22, "PBEsol": -3.08}, {"member": "bare TiN(100)", "note": "1s of C in Ru(dmbd)(CO)3, bonded to O and Ru, and to Ti of the surface; counted from free Ru(dmbd)(CO)3's C bonded to O and Ru; its sort is unchecked against measurements", "r²SCAN": -4.79, "RPBE": -4.68, "PBEsol": -4.48}, {"member": "hydroxylated α-Al₂O₃(0001), with 15.3 bridging OH per nm²", "note": "1s of C in Ru(dmbd)(CO)3 (which has no bond to the surface), bonded to O and Ru; counted from free Ru(dmbd)(CO)3's C bonded to O and Ru; its sort is unchecked against measurements", "r²SCAN": -1.25, "HSE06": -1.21, "PBEsol": -1.27}, {"member": "hydroxylated monoclinic HfO₂(-111), with 2.3 terminal OH and 2.3 bridging OH per nm²", "note": "1s of C in Ru(dmbd)(CO)3, bonded to O and Ru; counted from free Ru(dmbd)(CO)3's C bonded to O and Ru; its own record has a doubt; its sort is unchecked against measurements. Its energy was slow to settle, probably as electrons drifted into a level that the hole pulls down, so every functional's value may include some or all of that transfer.", "HSE06": -0.01, "PBEsol": -0.11}]}, {"quantity": "shift from free Ru(dmbd)(CO)3's C bonded to 2 H, C and Ru, in eV", "methods_and_checks": ["Plane-wave PAW DFT in VASP 6.6.1, as the difference of total energies with and without a core hole, corrected on a surface for the hole's periodic images. Each functional takes the same structure, which r²SCAN+rVV10 in our DFT code relaxed, mostly from a learned potential's proposal. Each element's binding energies are tied to one measured line, so the functionals' agreement on their size shows little, and it's their changes between members that test them. The runs have a frozen core, and on our test molecules r²SCAN's 2p shifts of Al, Si, P and S were on average 6 to 7% larger than all-electron PySCF's, by up to 0.6 eV, and some metals' were off by as large a share or more. A small shift whose initial- and final-state parts nearly cancel can be off by a larger one. A member with unlike atoms of an element gives the sort that its note names. Unless the quantity names an element, that atom can be of another element from one member to the next, as the one that binds comes first. Outside metals each face has its own zero, its vacuum level, so a change of binding energy between faces includes that of their potentials, and spectra wouldn't show it as it stands. Members can differ in their site and coverage, and their own records have the known errors."], "members": [{"member": "bare Ru(0001)", "note": "1s of C in Ru(dmbd)(CO)3, bonded to 2 H, C and Ru; counted from free Ru(dmbd)(CO)3's C bonded to 2 H, C and Ru; its own record has a doubt; its sort is unchecked against measurements", "r²SCAN": -1.1, "RPBE": -1.14, "PBEsol": -0.97}, {"member": "Ru(0001), with a quarter layer of O in hcp hollows (2×2)", "note": "1s of C in Ru(dmbd)(CO)3, bonded to 2 H, C and Ru; counted from free Ru(dmbd)(CO)3's C bonded to 2 H, C and Ru; its sort is unchecked against measurements", "r²SCAN": -0.94, "RPBE": -0.99, "PBEsol": -0.83}, {"member": "bare Mo(110)", "note": "1s of C in Ru(dmbd)(CO)3, bonded to 2 H, C and Ru; counted from free Ru(dmbd)(CO)3's C bonded to 2 H, C and Ru; its sort is unchecked against measurements", "r²SCAN": -1.51, "RPBE": -1.57, "PBEsol": -1.4}, {"member": "bare W(110)", "note": "1s of C in Ru(dmbd)(CO)3, bonded to 2 H, C and Ru; counted from free Ru(dmbd)(CO)3's C bonded to 2 H, C and Ru; its sort is unchecked against measurements", "r²SCAN": -1.23, "RPBE": -1.34, "PBEsol": -1.23}, {"member": "bare TiN(100)", "note": "1s of C in Ru(dmbd)(CO)3, bonded to 2 H, C and Ru; counted from free Ru(dmbd)(CO)3's C bonded to 2 H, C and Ru; its own record has a doubt; its sort is unchecked against measurements. With a hole in every cell the work function is under 2 eV, so the species probably draws too many electrons.", "r²SCAN": -2.71, "RPBE": -2.76, "PBEsol": -2.62}, {"member": "hydroxylated α-Al₂O₃(0001), with 15.3 bridging OH per nm²", "note": "1s of C in Ru(dmbd)(CO)3 (which has no bond to the surface), bonded to 2 H, C and Ru; counted from free Ru(dmbd)(CO)3's C bonded to 2 H, C and Ru; its sort is unchecked against measurements", "r²SCAN": -1.32, "HSE06": -1.29, "PBEsol": -1.35}, {"member": "hydroxylated monoclinic HfO₂(-111), with 2.3 terminal OH and 2.3 bridging OH per nm²", "note": "1s of C in Ru(dmbd)(CO)3, bonded to 2 H, C and Ru; counted from free Ru(dmbd)(CO)3's C bonded to 2 H, C and Ru; its sort is unchecked against measurements", "r²SCAN": -0.01, "HSE06": -0.01, "PBEsol": -0.09}], "agreement": {"margin": 0.1, "all methods": {"on_each_member's_sign": {"agree": 6, "disagree": 0, "too_close_to_tell": 1}, "on_each_pair's_order": {"agree": 19, "disagree": 0, "too_close_to_tell": 2}}, "PBEsol against r²SCAN": {"on_each_member's_sign": {"agree": 6, "disagree": 0, "too_close_to_tell": 1}, "on_each_pair's_order": {"agree": 19, "disagree": 0, "too_close_to_tell": 2}, "mean_difference": 0.0471, "mean_absolute_difference_as_percent_of_the_mean_size": 6.2, "mean_absolute_difference_in_changes_between_members_as_percent_of_their_mean_size": 10.8}, "RPBE against r²SCAN": {"on_each_member's_sign": {"agree": 5, "disagree": 0}, "on_each_pair's_order": {"agree": 10, "disagree": 0}, "mean_difference": -0.062, "mean_absolute_difference_as_percent_of_the_mean_size": 4.1, "mean_absolute_difference_in_changes_between_members_as_percent_of_their_mean_size": 3.8}, "HSE06 against r²SCAN": {"on_each_member's_sign": {"agree": 1, "disagree": 0, "too_close_to_tell": 1}, "on_each_pair's_order": {"agree": 1, "disagree": 0}, "mean_difference": 0.015, "mean_absolute_difference_as_percent_of_the_mean_size": 2.3, "mean_absolute_difference_in_changes_between_members_as_percent_of_their_mean_size": 2.3}}}, {"quantity": "shift from free Ru(dmbd)(CO)3's C bonded to 3 C and Ru, in eV", "methods_and_checks": ["Plane-wave PAW DFT in VASP 6.6.1, as the difference of total energies with and without a core hole, corrected on a surface for the hole's periodic images. Each functional takes the same structure, which r²SCAN+rVV10 in our DFT code relaxed, mostly from a learned potential's proposal. Each element's binding energies are tied to one measured line, so the functionals' agreement on their size shows little, and it's their changes between members that test them. The runs have a frozen core, and on our test molecules r²SCAN's 2p shifts of Al, Si, P and S were on average 6 to 7% larger than all-electron PySCF's, by up to 0.6 eV, and some metals' were off by as large a share or more. A small shift whose initial- and final-state parts nearly cancel can be off by a larger one. A member with unlike atoms of an element gives the sort that its note names. Unless the quantity names an element, that atom can be of another element from one member to the next, as the one that binds comes first. Outside metals each face has its own zero, its vacuum level, so a change of binding energy between faces includes that of their potentials, and spectra wouldn't show it as it stands. Members can differ in their site and coverage, and their own records have the known errors."], "members": [{"member": "bare Ru(0001)", "note": "1s of C in Ru(dmbd)(CO)3, bonded to 3 C and Ru; counted from free Ru(dmbd)(CO)3's C bonded to 3 C and Ru; its own record has a doubt; its sort is unchecked against measurements", "r²SCAN": -1.17, "RPBE": -1.22, "PBEsol": -1.05}, {"member": "Ru(0001), with a quarter layer of O in hcp hollows (2×2)", "note": "1s of C in Ru(dmbd)(CO)3, bonded to 3 C and Ru; counted from free Ru(dmbd)(CO)3's C bonded to 3 C and Ru; its sort is unchecked against measurements", "r²SCAN": -0.99, "RPBE": -1.03, "PBEsol": -0.88}, {"member": "bare Mo(110)", "note": "1s of C in Ru(dmbd)(CO)3, bonded to 3 C and Ru; counted from free Ru(dmbd)(CO)3's C bonded to 3 C and Ru; its own record has a doubt; its sort is unchecked against measurements", "r²SCAN": -1.46, "RPBE": -1.53, "PBEsol": -1.36}, {"member": "Mo(110), with half a layer of O in threefold hollows (2×1)", "note": "1s of C in Ru(dmbd)(CO)3, bonded to 3 C and Ru; counted from free Ru(dmbd)(CO)3's C bonded to 3 C and Ru; its sort is unchecked against measurements", "r²SCAN": -1.39, "RPBE": -1.44, "PBEsol": -1.3}, {"member": "bare W(110)", "note": "1s of C in Ru(dmbd)(CO)3, bonded to 3 C and Ru; counted from free Ru(dmbd)(CO)3's C bonded to 3 C and Ru; its own record has a doubt; its sort is unchecked against measurements", "r²SCAN": -1.15, "RPBE": -1.25, "PBEsol": -1.14}, {"member": "bare TiN(100)", "note": "1s of C in Ru(dmbd)(CO)3, bonded to 3 C and Ru; counted from free Ru(dmbd)(CO)3's C bonded to 3 C and Ru; its own record has a doubt; its sort is unchecked against measurements", "r²SCAN": -2.85, "RPBE": -2.89, "PBEsol": -2.76}, {"member": "hydroxylated α-Al₂O₃(0001), with 15.3 bridging OH per nm²", "note": "1s of C in Ru(dmbd)(CO)3 (which has no bond to the surface), bonded to 3 C and Ru; counted from free Ru(dmbd)(CO)3's C bonded to 3 C and Ru; its sort is unchecked against measurements", "r²SCAN": -1.34, "HSE06": -1.31, "PBEsol": -1.37}, {"member": "hydroxylated monoclinic HfO₂(-111), with 2.3 terminal OH and 2.3 bridging OH per nm²", "note": "1s of C in Ru(dmbd)(CO)3, bonded to 3 C and Ru; counted from free Ru(dmbd)(CO)3's C bonded to 3 C and Ru; its sort is unchecked against measurements", "r²SCAN": -0.13, "HSE06": -0.13, "PBEsol": -0.2}], "agreement": {"margin": 0.1, "all methods": {"on_each_member's_sign": {"agree": 8, "disagree": 0}, "on_each_pair's_order": {"agree": 24, "disagree": 0, "too_close_to_tell": 4}}, "PBEsol against r²SCAN": {"on_each_member's_sign": {"agree": 8, "disagree": 0}, "on_each_pair's_order": {"agree": 24, "disagree": 0, "too_close_to_tell": 4}, "mean_difference": 0.0525, "mean_absolute_difference_as_percent_of_the_mean_size": 5.9, "mean_absolute_difference_in_changes_between_members_as_percent_of_their_mean_size": 10.3}, "RPBE against r²SCAN": {"on_each_member's_sign": {"agree": 6, "disagree": 0}, "on_each_pair's_order": {"agree": 13, "disagree": 0, "too_close_to_tell": 2}, "mean_difference": -0.0583, "mean_absolute_difference_as_percent_of_the_mean_size": 3.9, "mean_absolute_difference_in_changes_between_members_as_percent_of_their_mean_size": 3.7}, "HSE06 against r²SCAN": {"on_each_member's_sign": {"agree": 2, "disagree": 0}, "on_each_pair's_order": {"agree": 1, "disagree": 0}, "mean_difference": 0.015, "mean_absolute_difference_as_percent_of_the_mean_size": 2.0, "mean_absolute_difference_in_changes_between_members_as_percent_of_their_mean_size": 2.5}}}, {"quantity": "shift from free Ru(dmbd)(CO)3's C bonded to 3 H and C, in eV", "methods_and_checks": ["Plane-wave PAW DFT in VASP 6.6.1, as the difference of total energies with and without a core hole, corrected on a surface for the hole's periodic images. Each functional takes the same structure, which r²SCAN+rVV10 in our DFT code relaxed, mostly from a learned potential's proposal. Each element's binding energies are tied to one measured line, so the functionals' agreement on their size shows little, and it's their changes between members that test them. The runs have a frozen core, and on our test molecules r²SCAN's 2p shifts of Al, Si, P and S were on average 6 to 7% larger than all-electron PySCF's, by up to 0.6 eV, and some metals' were off by as large a share or more. A small shift whose initial- and final-state parts nearly cancel can be off by a larger one. A member with unlike atoms of an element gives the sort that its note names. Unless the quantity names an element, that atom can be of another element from one member to the next, as the one that binds comes first. Outside metals each face has its own zero, its vacuum level, so a change of binding energy between faces includes that of their potentials, and spectra wouldn't show it as it stands. Members can differ in their site and coverage, and their own records have the known errors."], "members": [{"member": "bare Ru(0001)", "note": "1s of C in Ru(dmbd)(CO)3, bonded to 3 H and C; counted from free Ru(dmbd)(CO)3's C bonded to 3 H and C; its own record has a doubt; its sort is unchecked against measurements. With a hole in every cell the work function is under 2 eV, so the species probably draws too many electrons.", "r²SCAN": -0.91, "RPBE": -0.93, "PBEsol": -0.79}, {"member": "Ru(0001), with a quarter layer of O in hcp hollows (2×2)", "note": "1s of C in Ru(dmbd)(CO)3, bonded to 3 H and C; counted from free Ru(dmbd)(CO)3's C bonded to 3 H and C; its own record has a doubt; its sort is unchecked against measurements. With a hole in every cell the work function is under 2 eV, so the species probably draws too many electrons.", "r²SCAN": -0.79, "RPBE": -0.81, "PBEsol": -0.67}, {"member": "bare Mo(110)", "note": "1s of C in Ru(dmbd)(CO)3, bonded to 3 H and C; counted from free Ru(dmbd)(CO)3's C bonded to 3 H and C; its own record has a doubt; its sort is unchecked against measurements", "r²SCAN": -1.21, "RPBE": -1.26, "PBEsol": -1.12}, {"member": "bare W(110)", "note": "1s of C in Ru(dmbd)(CO)3, bonded to 3 H and C; counted from free Ru(dmbd)(CO)3's C bonded to 3 H and C; its own record has a doubt; its sort is unchecked against measurements", "r²SCAN": -0.96, "RPBE": -1.04, "PBEsol": -0.95}, {"member": "bare TiN(100)", "note": "1s of C in Ru(dmbd)(CO)3, bonded to 3 H and C; counted from free Ru(dmbd)(CO)3's C bonded to 3 H and C; its own record has a doubt; its sort is unchecked against measurements. With a hole in every cell the work function is under 2 eV, so the species probably draws too many electrons.", "r²SCAN": -2.28, "RPBE": -2.33, "PBEsol": -2.25}, {"member": "hydroxylated α-Al₂O₃(0001), with 15.3 bridging OH per nm²", "note": "1s of C in Ru(dmbd)(CO)3 (which has no bond to the surface), bonded to 3 H and C; counted from free Ru(dmbd)(CO)3's C bonded to 3 H and C; its sort is unchecked against measurements", "r²SCAN": -1.67, "HSE06": -1.64, "PBEsol": -1.7}, {"member": "hydroxylated monoclinic HfO₂(-111), with 2.3 terminal OH and 2.3 bridging OH per nm²", "note": "1s of C in Ru(dmbd)(CO)3, bonded to 3 H and C; counted from free Ru(dmbd)(CO)3's C bonded to 3 H and C; its sort is unchecked against measurements", "r²SCAN": -0.63, "HSE06": -0.62, "PBEsol": -0.7}], "agreement": {"margin": 0.1, "all methods": {"on_each_member's_sign": {"agree": 7, "disagree": 0}, "on_each_pair's_order": {"agree": 18, "disagree": 0, "too_close_to_tell": 3}}, "PBEsol against r²SCAN": {"on_each_member's_sign": {"agree": 7, "disagree": 0}, "on_each_pair's_order": {"agree": 18, "disagree": 0, "too_close_to_tell": 3}, "mean_difference": 0.0386, "mean_absolute_difference_as_percent_of_the_mean_size": 5.6, "mean_absolute_difference_in_changes_between_members_as_percent_of_their_mean_size": 13.6}, "RPBE against r²SCAN": {"on_each_member's_sign": {"agree": 5, "disagree": 0}, "on_each_pair's_order": {"agree": 9, "disagree": 0, "too_close_to_tell": 1}, "mean_difference": -0.044, "mean_absolute_difference_as_percent_of_the_mean_size": 3.6, "mean_absolute_difference_in_changes_between_members_as_percent_of_their_mean_size": 4.6}, "HSE06 against r²SCAN": {"on_each_member's_sign": {"agree": 2, "disagree": 0}, "on_each_pair's_order": {"agree": 1, "disagree": 0}, "mean_absolute_difference_as_percent_of_the_mean_size": 1.7, "mean_absolute_difference_in_changes_between_members_as_percent_of_their_mean_size": 1.9}}}, {"quantity": "shift from the substrate's own line, of a surface atom that the species has changed, in eV", "methods_and_checks": ["Plane-wave PAW DFT in VASP 6.6.1, as the difference of total energies with and without a core hole, corrected on a surface for the hole's periodic images. Each functional takes the same structure, which r²SCAN+rVV10 in our DFT code relaxed, mostly from a learned potential's proposal. Each element's binding energies are tied to one measured line, so the functionals' agreement on their size shows little, and it's their changes between members that test them. The runs have a frozen core, and on our test molecules r²SCAN's 2p shifts of Al, Si, P and S were on average 6 to 7% larger than all-electron PySCF's, by up to 0.6 eV, and some metals' were off by as large a share or more. A small shift whose initial- and final-state parts nearly cancel can be off by a larger one. A member with unlike atoms of an element gives the sort that its note names. Unless the quantity names an element, that atom can be of another element from one member to the next, as the one that binds comes first. Outside metals each face has its own zero, its vacuum level, so a change of binding energy between faces includes that of their potentials, and spectra wouldn't show it as it stands. Members can differ in their site and coverage, and their own records have the known errors."], "members": [{"member": "bare Ru(0001)", "note": "3d5/2 of surface Ru bonded to 9 Ru, and to O and C of the species; its sort is unchecked against measurements", "r²SCAN": -0.05, "RPBE": -0.05, "PBEsol": -0.04}, {"member": "Ru(0001), with a quarter layer of O in hcp hollows (2×2)", "note": "3d5/2 of surface Ru bonded to 9 Ru, and to O and C of the species; its sort is unchecked against measurements", "r²SCAN": -0.16, "RPBE": -0.15, "PBEsol": -0.14}, {"member": "bare Mo(110)", "note": "3d5/2 of surface Mo bonded to 10 Mo, and to O and C of the species; its sort is unchecked against measurements", "r²SCAN": -0.04, "RPBE": -0.06, "PBEsol": -0.06}, {"member": "Mo(110), with half a layer of O in threefold hollows (2×1)", "note": "3d5/2 of surface Mo bonded to O and 10 Mo, and to C of the species; its sort is unchecked against measurements", "r²SCAN": -0.04, "RPBE": -0.06, "PBEsol": -0.07}, {"member": "bare W(110)", "note": "4f7/2 of surface W bonded to 10 W, and to O and C of the species; its sort is unchecked against measurements", "r²SCAN": -0.01, "PBEsol": -0.01}, {"member": "bare TiN(100)", "note": "2p3/2 of surface Ti bonded to 5 N, and to O of the species; its sort is unchecked against measurements", "r²SCAN": 0.21, "RPBE": 0.17, "PBEsol": 0.16}, {"member": "hydroxylated monoclinic HfO₂(-111), with 2.3 terminal OH and 2.3 bridging OH per nm²", "note": "4f7/2 of surface Hf bonded to 6 O, and to O of the species; its sort is unchecked against measurements", "r²SCAN": 0.15, "HSE06": 0.18, "PBEsol": 0.15}]}, {"quantity": "Ru 3d5/2 binding energy from the clean face's vacuum level, in eV", "methods_and_checks": ["Plane-wave PAW DFT in VASP 6.6.1, as the difference of total energies with and without a core hole, corrected on a surface for the hole's periodic images. Each functional takes the same structure, which r²SCAN+rVV10 in our DFT code relaxed, mostly from a learned potential's proposal. Each element's binding energies are tied to one measured line, so the functionals' agreement on their size shows little, and it's their changes between members that test them. The runs have a frozen core, and on our test molecules r²SCAN's 2p shifts of Al, Si, P and S were on average 6 to 7% larger than all-electron PySCF's, by up to 0.6 eV, and some metals' were off by as large a share or more. A small shift whose initial- and final-state parts nearly cancel can be off by a larger one. A member with unlike atoms of an element gives the sort that its note names. Unless the quantity names an element, that atom can be of another element from one member to the next, as the one that binds comes first. Outside metals each face has its own zero, its vacuum level, so a change of binding energy between faces includes that of their potentials, and spectra wouldn't show it as it stands. Members can differ in their site and coverage, and their own records have the known errors."], "members": [{"member": "hydroxylated α-Al₂O₃(0001), with 15.3 bridging OH per nm²", "note": "3d5/2 of Ru in Ru(dmbd)(CO)3 (which has no bond to the surface), bonded to 7 C; its sort is unchecked against measurements", "r²SCAN": 286.13, "HSE06": 286.02, "PBEsol": 285.92}, {"member": "hydroxylated monoclinic HfO₂(-111), with 2.3 terminal OH and 2.3 bridging OH per nm²", "note": "3d5/2 of Ru in Ru(dmbd)(CO)3, bonded to 7 C; its sort is unchecked against measurements", "r²SCAN": 287.48, "HSE06": 287.33, "PBEsol": 287.22}], "agreement": {"margin": 0.1, "all methods": {"on_each_member's_sign": {"agree": 2, "disagree": 0}, "on_each_pair's_order": {"agree": 1, "disagree": 0}}, "HSE06 against r²SCAN": {"on_each_member's_sign": {"agree": 2, "disagree": 0}, "on_each_pair's_order": {"agree": 1, "disagree": 0}, "mean_difference": -0.13, "mean_absolute_difference_as_percent_of_the_mean_size": 0.0, "mean_absolute_difference_in_changes_between_members_as_percent_of_their_mean_size": 3.0}, "PBEsol against r²SCAN": {"on_each_member's_sign": {"agree": 2, "disagree": 0}, "on_each_pair's_order": {"agree": 1, "disagree": 0}, "mean_difference": -0.235, "mean_absolute_difference_as_percent_of_the_mean_size": 0.1, "mean_absolute_difference_in_changes_between_members_as_percent_of_their_mean_size": 3.7}}}, {"quantity": "O 1s binding energy from the clean face's vacuum level, in eV", "methods_and_checks": ["Plane-wave PAW DFT in VASP 6.6.1, as the difference of total energies with and without a core hole, corrected on a surface for the hole's periodic images. Each functional takes the same structure, which r²SCAN+rVV10 in our DFT code relaxed, mostly from a learned potential's proposal. Each element's binding energies are tied to one measured line, so the functionals' agreement on their size shows little, and it's their changes between members that test them. The runs have a frozen core, and on our test molecules r²SCAN's 2p shifts of Al, Si, P and S were on average 6 to 7% larger than all-electron PySCF's, by up to 0.6 eV, and some metals' were off by as large a share or more. A small shift whose initial- and final-state parts nearly cancel can be off by a larger one. A member with unlike atoms of an element gives the sort that its note names. Unless the quantity names an element, that atom can be of another element from one member to the next, as the one that binds comes first. Outside metals each face has its own zero, its vacuum level, so a change of binding energy between faces includes that of their potentials, and spectra wouldn't show it as it stands. Members can differ in their site and coverage, and their own records have the known errors."], "members": [{"member": "hydroxylated α-Al₂O₃(0001), with 15.3 bridging OH per nm²", "note": "1s of O in Ru(dmbd)(CO)3 (which has no bond to the surface), bonded to C; its sort is unchecked against measurements", "r²SCAN": 537.97, "HSE06": 538.07, "PBEsol": 537.96}, {"member": "hydroxylated monoclinic HfO₂(-111), with 2.3 terminal OH and 2.3 bridging OH per nm²", "note": "1s of O in Ru(dmbd)(CO)3, bonded to C, and to Hf of the surface; its sort is unchecked against measurements", "r²SCAN": 539.19, "HSE06": 539.23, "PBEsol": 539.13}], "agreement": {"margin": 0.1, "all methods": {"on_each_member's_sign": {"agree": 2, "disagree": 0}, "on_each_pair's_order": {"agree": 1, "disagree": 0}}, "HSE06 against r²SCAN": {"on_each_member's_sign": {"agree": 2, "disagree": 0}, "on_each_pair's_order": {"agree": 1, "disagree": 0}, "mean_difference": 0.07, "mean_absolute_difference_as_percent_of_the_mean_size": 0.0, "mean_absolute_difference_in_changes_between_members_as_percent_of_their_mean_size": 4.9}, "PBEsol against r²SCAN": {"on_each_member's_sign": {"agree": 2, "disagree": 0}, "on_each_pair's_order": {"agree": 1, "disagree": 0}, "mean_difference": -0.035, "mean_absolute_difference_as_percent_of_the_mean_size": 0.0, "mean_absolute_difference_in_changes_between_members_as_percent_of_their_mean_size": 4.1}}}, {"quantity": "C 1s binding energy from the clean face's vacuum level, in eV", "methods_and_checks": ["Plane-wave PAW DFT in VASP 6.6.1, as the difference of total energies with and without a core hole, corrected on a surface for the hole's periodic images. Each functional takes the same structure, which r²SCAN+rVV10 in our DFT code relaxed, mostly from a learned potential's proposal. Each element's binding energies are tied to one measured line, so the functionals' agreement on their size shows little, and it's their changes between members that test them. The runs have a frozen core, and on our test molecules r²SCAN's 2p shifts of Al, Si, P and S were on average 6 to 7% larger than all-electron PySCF's, by up to 0.6 eV, and some metals' were off by as large a share or more. A small shift whose initial- and final-state parts nearly cancel can be off by a larger one. A member with unlike atoms of an element gives the sort that its note names. Unless the quantity names an element, that atom can be of another element from one member to the next, as the one that binds comes first. Outside metals each face has its own zero, its vacuum level, so a change of binding energy between faces includes that of their potentials, and spectra wouldn't show it as it stands. Members can differ in their site and coverage, and their own records have the known errors."], "members": [{"member": "hydroxylated α-Al₂O₃(0001), with 15.3 bridging OH per nm²", "note": "1s of C in Ru(dmbd)(CO)3 (which has no bond to the surface), bonded to 2 H, C and Ru; its sort is unchecked against measurements", "r²SCAN": 288.5, "HSE06": 288.53, "PBEsol": 288.61}, {"member": "hydroxylated monoclinic HfO₂(-111), with 2.3 terminal OH and 2.3 bridging OH per nm²", "note": "1s of C in Ru(dmbd)(CO)3, bonded to O and Ru; its own record has a doubt; its sort is unchecked against measurements. Its energy was slow to settle, probably as electrons drifted into a level that the hole pulls down, so every functional's value may include some or all of that transfer.", "HSE06": 293.43, "PBEsol": 292.89}]}]}